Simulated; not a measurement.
{"formula": "Ba2CrSe4", "space_group": "Pnma", "property": "electric field gradients and quadrupole couplings", "method": {"name": "r²SCAN+rVV10", "program": "dft", "known_error": "In our tests on 74 crystals, none a known magnet or with a U, 83 quadrupole couplings lay typically 10% from the measured ones, but small ones can be far off, and in four salts with nearly degenerate d orbitals Fe's Mössbauer splittings were mostly 1.6 to 3 times too large."}, "notes": ["The gradients are for atoms at rest. Vzz is the tensor's principal value of largest size. A coupling is the size of eQVzz/h, for the isotope's tabulated quadrupole moment Q (Stone, IAEA, INDC(NDS)-0833, 2021). A site's number counts its element's sites in the structure's order.", "The gradients are those of the magnetic state, whose order, uneven filling of the orbitals or slight distortion can give a site a gradient or an asymmetry that the structure's symmetry forbids. Where it makes a site's atoms differ, the largest is given. An NQR line leaves out the hyperfine field of that order, which would split it.", "The remaining notes are on the crystal's structure and ground state.", "Without a U, the gap in r²SCAN+rVV10 of a compound with moments on an open d shell can be several times too narrow.", "r²SCAN+rVV10 can choose the wrong magnetic order, or give one to a crystal that really has none."], "values": {"sites": {"Ba1": {"Vzz_1e21_V_per_m2": -6.68, "asymmetry": 0.35, "Vzz_axis": "towards a neighbouring Se", "isotope": "137Ba", "quadrupole_coupling_size_MHz": 38.1, "highest_NQR_line_MHz": 19.4}, "Ba2": {"Vzz_1e21_V_per_m2": 4.8, "asymmetry": 0.09, "Vzz_axis": "at 72° to its shortest bond (to Se)", "isotope": "137Ba", "quadrupole_coupling_size_MHz": 27.4, "highest_NQR_line_MHz": 13.7}, "Cr": {"Vzz_1e21_V_per_m2": 0.6, "asymmetry": 0.05, "isotope": "53Cr", "quadrupole_coupling_size_MHz": 2.17, "highest_NQR_line_MHz": 1.08}, "Se1": {"Vzz_1e21_V_per_m2": 6.99, "asymmetry": 0.34}, "Se2": {"Vzz_1e21_V_per_m2": 8.64, "asymmetry": 0.05}, "Se3": {"Vzz_1e21_V_per_m2": 6.77, "asymmetry": 0.29}}}, "structure": {"cell": {"a": 9.486, "b": 6.935, "c": 12.463}, "sites": [["Ba", "4c", 0.0327, 0.25, 0.1637], ["Ba", "4c", 0.3613, 0.25, 0.8985], ["Cr", "4c", 0.2657, 0.25, 0.5696], ["Se", "4c", 0.0051, 0.25, 0.8932], ["Se", "4c", 0.2017, 0.25, 0.3921], ["Se", "8d", 0.1582, 0.512, 0.6417]], "relaxed_in": "r²SCAN+rVV10", "starting_structure": "a calculated one from the Alexandria database"}, "ground_state": {"method": "r²SCAN+rVV10", "program": "dft", "energy_above_hull_meV_per_atom": 69, "magnetic_order": "ferromagnetic"}, "run_times": {"this_property": ["r²SCAN+rVV10 single point with electric field gradients (28 atoms, 48 k-points, spin-polarised): 82 s on 16 vCPUs (AMD EPYC)."]}}